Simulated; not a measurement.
{"step": "CHCO* → CHC* + O*", "face": "W(110)", "about": "Part of a network of reactions for the thermal atomic layer deposition of W on itself. The slab was cut from the crystal at rev-vdW-DF2's lattice (a = 3.172 Å), and is 6.7 Å thick, with its lowest 50% of atoms held. In rev-vdW-DF2's tests of this slab with Cl, CO and an adatom, a finer k-mesh than the energies' moved an energy of adsorption by up to 0.04 eV (2.1%), a wider cell (where the site was the same) by 0.010 eV (0.5%), and more held layers by 0.02 eV (0.8%), where the percentages are of those energies' mean size.", "method": "Plane-wave PAW DFT in our DFT code. rev-vdW-DF2 made the structures and vibrations, from starts that learned potentials proposed, and r²SCAN+rVV10, optB88-vdW and RPBE are single points on those structures. optB88-vdW is close kin to rev-vdW-DF2, so their agreement shows little, and RPBE has no dispersion, so it binds large fragments too weakly. A star marks what is adsorbed. Each fragment is alone in its cell on a clean face, where a film that grows is crowded and rough. Energies are electronic, with no zero-point energy unless they say so. The slab is W64, with its lowest 32 atoms held, in a cell of 1.14 nm² by 22.5 Å, with a dipole correction. Its k-mesh is 3×3 for structures and 3×3 for energies, which are extrapolated from a Gaussian smearing of 0.2 eV. Each energy had a search for lower electronic states. rev-vdW-DF2's also tested for a magnet, and the other methods have spin only where it found one. Wavenumbers are with the slab held still, so by the reduced mass the stretch of a bond to one of its atoms is too low, by up to about half where that atom is much the lighter. Reactants and products are each at their lowest found, and apart, from runs that aren't among those timed here. Atoms count as bonded within 1.22 times the sum of their covalent radii plus 0.1 Å, and hollows of different stacking aren't told apart.", "search": "The learned potential PET-MAD began 18 scans and 40 guesses with the bonds half made, and refined the lowest, which it also tried at 24 other places. Another learned potential climbed from 32 copies of the lowest tops. DFT tried 2 of the lowest paths, and a lower one may exist. Moves between sites and conformers are taken to be faster than the step. One calculator jumped between all these structures, which is the likely cause of any warning on its trajectory's energy.", "known_errors": ["Against 15 barriers of small molecules on Ru, Rh, Ir and NiAl, derived from measurements (three are those of functionals that match molecular beams, one of them RPBE), the mean absolute error was 0.41 eV (46% of the mean size) in rev-vdW-DF2, 0.50 (55%) in r²SCAN+rVV10, 0.35 (39%) in optB88-vdW and 0.16 (18%) in RPBE. On average rev-vdW-DF2 put the 7 from the gas 0.56 eV (77%) too low, the 5 splittings on the surface 0.29 eV (31%) too low and the 3 recombinations 0.28 eV (22%) too high. In rev-vdW-DF2, 29 differences between them of over 0.2 eV (0.87 on average) were 58% off, and 86% had the right sign. So rev-vdW-DF2 missed our pass mark (0.2 eV and 25%, with differences under 50% off and 85% right in sign). RPBE met it. Trends between faces are barely tested. No measured case had a halogen, a precursor or a large ligand, or was on Mo or a silicide.", "A random 162 steps were searched again on PET-MAD alone, about three times as hard and from another seed. In rev-vdW-DF2 its top was over 0.1 eV lower (about 14% of a typical barrier) in 24, and that much higher in 11. Only 10 of the lower ones were converged saddles that lead to the products, and those were at most 0.5 eV lower.", "As a test of the program alone, VASP made r²SCAN+rVV10 single points on the same structures for 1099 steps of smaller fragments without spin. Its barriers differed from our DFT code's by a mean 0.004 eV (0.6% of their mean size), and by at most 0.03."], "outcome": "The top is a saddle that was converged on DFT's forces, with a negative curvature along its mode. DFT relaxations from its two sides gave the structures before and after it. Those could stop at 0.05 eV/Å, so either may be a shelf and no true minimum.", "top_above_the_reactants_eV": {"rev-vdW-DF2": 0.77, "r²SCAN+rVV10": 0.82, "optB88-vdW": 0.76, "RPBE": 0.91, "range": "0.15 eV, 18% of their mean size (0.06 eV without RPBE)"}, "reaction_energy_eV": {"rev-vdW-DF2": -2.06, "r²SCAN+rVV10": -2.32, "optB88-vdW": -2.06, "RPBE": -1.9, "range": "0.42 eV, 20% of their mean size (0.26 eV without RPBE)", "signs": "agree"}, "rates": {"about": "By transition-state theory, at kT/h over the highest in free energy of the top and the two sides, with no tunnelling, diffusion or count of equivalent paths. Where two fragments meet, a constant is per site, and is to be multiplied by both coverages. The adsorbate's atoms vibrate harmonically on a rigid slab, with imaginary modes and those under 50 cm⁻¹ raised to that, which understates the entropy of what is loosely bound.", "°C": [200, 300, 400], "forward": {"rev-vdW-DF2_zero_point_change_to_the_top_eV": -0.06, "rev-vdW-DF2_prefactor_over_the_top_at_300_°C_per_s": "5.3e+12", "log10_rate_constant_per_s": {"rev-vdW-DF2": [5.1, 6.5, 7.4], "r²SCAN+rVV10": [4.6, 6.0, 7.1], "optB88-vdW": [5.2, 6.6, 7.5], "RPBE": [3.6, 5.2, 6.4], "range": [1.6, 1.4, 1.1], "range_without_RPBE": [0.6, 0.6, 0.4]}}, "backward": {"rev-vdW-DF2_zero_point_change_to_the_top_eV": -0.04, "rev-vdW-DF2_prefactor_over_the_top_at_300_°C_per_s": "1.2e+13", "log10_rate_constant_per_s": {"rev-vdW-DF2": [-16.7, -11.5, -7.8], "r²SCAN+rVV10": [-20.0, -14.2, -10.1], "optB88-vdW": [-16.6, -11.4, -7.7], "RPBE": [-16.5, -11.3, -7.6], "range": [3.5, 2.9, 2.5], "range_without_RPBE": [3.4, 2.8, 2.4]}}}, "in_rev-vdW-DF2": {"apart": {"CHCO*": "C to 3 W (×2); O to 1 W", "CHC*": "C to 3 W (×2)", "O*": "O to 3 W"}, "along_the_path": {"before": {"eV_against_the_top_on_the_structures_mesh": -0.02, "parting_C3–O4_Å": 1.46, "bonded": "C to 3 W; C to 2 W; O to 2 W"}, "top": {"eV_against_the_top_on_the_structures_mesh": 0.0, "parting_C3–O4_Å": 1.6, "bonded": "C to 3 W (×2); O to 2 W"}, "after": {"eV_against_the_top_on_the_structures_mesh": -2.65, "parting_C3–O4_Å": 3.23, "bonded": "C to 3 W (×2); O to 3 W"}}, "at_the_top": {"bonds_to_the_slab_Å": {"C1–W(s)": [2.26, 2.29, 2.33], "C3–W(s)": [2.06, 2.15, 2.63], "O4–W(s)": [2.06, 2.22]}, "own_bonds_Å": {"C1–H2": 1.1, "C1–C3": 1.45, "C3–O4": 1.6}, "bader_charge_e": -1.83, "bader_charges_e": {"C1": -0.68, "H2": 0.07, "C3": -0.31, "O4": -0.92}, "work_function_eV": {"clean": 5.02, "with_it": 5.01}, "d_band_centre_of_the_bonded_atoms_when_clean_eV": 0.0, "largest_move_of_a_slab_atom_Å": 0.15, "wavenumbers_cm-1": "352i 198 265 324 462 506 548 572 715 967 1109 2949", "structure_Å": "C1 0.00 0.00 1.55; H2 -0.51 0.23 2.50; C3 0.90 -1.13 1.45; O4 0.17 -2.53 1.67; W(s) 1.32 1.07 0.07; W(s) -0.66 -1.58 0.03; W(s) -1.44 1.04 0.04; W(s) 2.33 -1.55 0.03; W(s) 0.44 -4.09 0.11"}}, "run_times": ["a search for a fragment's poses with the learned potential PET-MAD (68 atoms): 401 s on 16 vCPUs (Intel Xeon).", "a search for a step's saddles with the learned potential PET-MAD (68 atoms): 463 s on 16 vCPUs (Intel Xeon).", "rev-vdW-DF2 search for a saddle and its ends in our DFT code, with the learned potential PET-MAD choosing the steps (68 atoms): 1,546 s on 16 vCPUs (Intel Xeon).", "rev-vdW-DF2 relaxation of a slab in our DFT code (64 atoms): 78 s on 16 vCPUs (Intel Xeon).", "rev-vdW-DF2 single point on a slab in our DFT code, with a search for lower electronic states, 3 runs (64 to 68 atoms): 35 to 383 s each on 16 vCPUs (AMD EPYC, Intel Xeon).", "r²SCAN+rVV10 single point on a slab in our DFT code, with a search for lower electronic states, 2 runs (64 to 68 atoms): 136 to 196 s each on 16 vCPUs (AMD EPYC, Intel Xeon).", "optB88-vdW single point on a slab in our DFT code, with a search for lower electronic states, 2 runs (64 to 68 atoms): 45 to 75 s each on 16 vCPUs (AMD EPYC).", "RPBE single point on a slab in our DFT code, with a search for lower electronic states, 2 runs (64 to 68 atoms): 36 to 41 s each on 16 vCPUs (AMD EPYC).", "searches for saddles and their ends with a learned potential, and not DFT (68 atoms): 10 s on one shared H100.", "rev-vdW-DF2 force constants of an adsorbate by finite differences in our DFT code (68 atoms): 786 s on 16 vCPUs (Intel Xeon)."]}